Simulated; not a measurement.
{"formula": "ZrPtCuIn", "space_group": "F-43m", "property": "relaxed structure and formation energy", "method": {"name": "r²SCAN", "program": "dft", "known_error": "On alloys and other crystals with few anions or none in our tests, it missed measured formation enthalpies by 0.05 eV per atom and volumes by 1.5% on average. Its competing phases and elements may have used any of our builds. Put on one zero, their energies agreed within 0.13 meV per atom in nine of ten, but about one magnetic run in fifty ended in another state."}, "notes": ["A learned potential took the relaxation's first steps, and DFT finished it. No distortion of lower symmetry was looked for, except any that an order of spins or orbitals brings, so the crystal may be unstable against one.", "The values with spin–orbit coupling rest on a further run, with no atom moved. All the others leave it out.", "The hull is built from a list of measured and predicted phases of these elements, in the same method. Most of those were relaxed by a learned potential and then loosely by DFT, which in a few left the potential's cell as it was.", "In our tests the cohesive energies of 22 transition metals missed by 0.4 eV per atom on average, and a compound carries its elements' errors in proportion.", "The states at the Fermi level are averaged over about 0.1 eV.", "The formation energy is relative to ω-Zr (lower in r²SCAN than its usual form), fcc Pt, fcc Cu and tetragonal In.", "Our list of phases has no other structure of this formula, so none was compared."], "structure": {"cell": {"a": 6.509}, "sites": [["Zr", "4a", 0, 0, 0], ["Pt", "4c", 0.25, 0.25, 0.25], ["Cu", "4d", 0.75, 0.75, 0.75], ["In", "4b", 0.5, 0.5, 0.5]], "relaxed_in": "r²SCAN", "before_relaxation": {"source": "a calculated one from the Open Quantum Materials Database", "space_group": "F-43m", "cell": {"a": 6.562}, "sites": [["Zr", "4a", 0, 0, 0], ["Pt", "4c", 0.25, 0.25, 0.25], ["Cu", "4d", 0.75, 0.75, 0.75], ["In", "4b", 0.5, 0.5, 0.5]]}}, "values": {"formation_energy_eV_per_atom": -0.665, "energy_above_hull_meV_per_atom": 35, "cohesive_energy_eV_per_atom": 5.08, "band_gap_eV": 0.0, "states_at_fermi_level_per_eV_per_atom": 0.34, "unenhanced_sommerfeld_coefficient_mJ_per_K2_per_mol_of_atoms": 0.81, "density_g_per_cm3": 11.19, "volume_Å3_per_atom": 17.23, "magnetic_order": "none", "formation_energy_with_spin_orbit_eV_per_atom": -0.656, "band_gap_with_spin_orbit_eV": 0.0, "states_at_fermi_level_with_spin_orbit_per_eV_per_atom": 0.35, "dimensions_of_bonding": 3, "is_polar": false, "nearest_neighbours_Å": {"Pt–In": 2.82, "Zr–Cu": 2.82}, "neighbours": {"Zr": "4 Cu at 2.82 Å, 4 Pt at 2.82 Å and 6 In at 3.25 Å", "Pt": "4 In at 2.82 Å, 4 Zr at 2.82 Å and 6 Cu at 3.25 Å", "Cu": "4 Zr at 2.82 Å, 4 In at 2.82 Å and 6 Pt at 3.25 Å", "In": "4 Pt at 2.82 Å, 4 Cu at 2.82 Å and 6 Zr at 3.25 Å"}, "lowest_mixture_of_other_formulas": [{"formula": "ZrPtIn", "space_group": "P-62c", "share_of_atoms": 0.75, "formation_energy_eV_per_atom": -0.932, "structure_is_by_analogy": true}, {"formula": "Cu", "share_of_atoms": 0.25}], "energy_above_that_mixture_meV_per_atom": 35}, "notes_on_the_results": {"notes": ["No lower state came from starting with parallel spins."]}, "run_times": {"relaxation_and_ground_state": ["The learned potential PET-MAD, first guess at the structure, which DFT may not use (4 atoms): 13 s on 4 vCPUs (Intel Xeon).", "r²SCAN single point, 4 runs (4 atoms): from 5 s (8×8×8 k-mesh, light settings) to 9 s (8×8×8 k-mesh, spin-polarised, light settings) on 4 vCPUs, summing to 30 s.", "r²SCAN relaxation, 2 runs (4 atoms): 9 s (8×8×8 k-mesh, 4 steps) and 17 s (15×15×15 k-mesh, 3 steps) on 4 vCPUs.", "r²SCAN single point with band energies (4 atoms, 9×9×9 k-mesh, bands at 108 k-points): 9 s on 4 vCPUs (Intel Xeon).", "r²SCAN single point with density of states (4 atoms, 2,000 k-points): 11 s on 4 vCPUs (AMD EPYC).", "r²SCAN+SOC single point with density of states (4 atoms, 2,000 k-points): 12 s on 16 vCPUs (AMD EPYC).", "Together these used 9.1 vCPU-minutes."]}}